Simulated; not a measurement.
{"subject": "Segregation of S in place of Ti to the coincidence interface of C54 TiSi2(001) with Si-terminated 3C-SiC(111)", "series": ["Guests in place of Ti at the coincidence interface of C54 TiSi2(001) with Si-terminated 3C-SiC(111), in which the guest changes", "S in place of Ti at the interfaces of TiSi2 (C54), in which the other material or the faces that meet changes"], "method": "Plane-wave PAW r²SCAN, at a cutoff of 390 eV, with no spin–orbit coupling, zero-point energy or entropy. The periodic cell has 119 sites and one guest for every 0.59 nm² of the interface, 8.2 Å from its images. Its size is fixed, and its second interface, whose atoms are held, is 14.9 Å away across the TiSi2. The learned potential PET-MAD proposed forms at the interface from 38 starts. r²SCAN relaxed 5 of those forms, mostly the likeliest to be lowest. The perfect crystal, in a cell of 96 sites, was searched likewise. Throughout, the perfect crystal included, the guest replaces one Ti atom. It may prefer another sort of site, which isn't compared here. A guest beside a vacancy wasn't tried, and a large one may lie lower there. Nor was it tried on the sites of the SiC or inside that, where it may lie lower. Relaxations ran to 0.015 eV/Å, looser than the program's default, on 6 k-points with a Gaussian smearing of 0.25 eV. Each energy is a single point on 39 k-points, at a smearing of 0.15 eV, with a search for lower electronic states, extrapolated to no smearing. In those the program solves a few k-points and interpolates to the rest, which isn't its default, and the search's trials take a coarser mesh. The other cells' meshes are about as dense. The other methods are such single points on r²SCAN's lowest structures, scaled to their own volume of TiSi2: PBEsol (390 eV, lengths × 0.996) and RPBE (390 eV, lengths × 1.0114). Neighbours are an element's atoms up to 1.25 times as far as its nearest. A segregation energy is a form's energy less that of the guest's lowest form in the perfect crystal, so a negative one means that the interface binds it. Whether the guest would dissolve or precipitate isn't tested.", "known_errors": "In our tests on 6 cases at interfaces, twice the area moved the lowest segregation energy by 0.04 eV on average (8% of the mean size, and at most 0.11 eV), and the change in the work of separation by 0.07 eV on average (8% of the mean size, and at most 0.18 eV). Harder searches on other potentials found a form over 0.05 eV lower, in the bulk or at the interface, in none of 20 random cases, and on the faces in 4 of 20. None of those tests had a compound wire or SiO2. ", "lab_check": "Too few measurements could be compared to pass or fail our segregation energies at interfaces. Against the only one, a loosely measured enthalpy at Al's interface with Al₂O₃, r²SCAN bound the guest too weakly, by 57% of the measured size.", "clean_interface": {"method": "r²SCAN", "surface_cells_of_wire_and_partner": [3, 7], "angle_between_their_shortest_lattice_vectors_deg": 10.7, "wire_strain_percent": 0, "partner_principal_strains_percent": [1.6, 1.0], "wire_thickness_A": 14.9, "partner_thickness_A": 10.3, "wire_atoms_in_a_full_layer": 9, "wire_atoms_added_at_the_interface": 0, "wires_outer_layers": [{"atoms": 9, "spacing_from_the_partners_first_layer_A": 2.26}], "pairs_across_the_interface": {"Si-C": {"shortest_A": 3.11}, "Si-Si": {"shortest_A": 2.36, "within_2.66_A": {"pairs_per_nm2": 10.2, "mean_A": 2.51}}, "Ti-C": {"shortest_A": 2.49, "within_2.83_A": {"pairs_per_nm2": 3.4, "mean_A": 2.57}}, "Ti-Si": {"shortest_A": 2.61, "within_3.25_A": {"pairs_per_nm2": 15.3, "mean_A": 2.81}}}, "work_of_separation_J_m2": 2.83, "parted_face": "The faces keep the interface's own arrangement or number of atoms, so they aren't both perfect.", "work_of_adhesion_against_a_perfect_face_J_m2": 2.8, "work_of_parting_one_layer_within_the_wire_J_m2": 2.85, "found_by": "learned potentials' searches over translations and the number of the wire's formula units, with the lowest forms relaxed in r²SCAN. The orientation and termination were chosen, and the interface was kept sharp.", "antisites": "The clean interface already has Ti on a site of the crystal's Si (0.8 Å from the plane) and Si on a site of the crystal's Ti (1.4 Å from the plane). Sites here are named by their atoms in the clean cell. So a guest or vacancy in such an atom's place is really on the other sublattice, and its binding includes that antisite's removal, while the other element in its place restores the crystal's order."}, "in_the_perfect_crystal": [{"form": "in place of Ti", "r²SCAN": {"site_without_the_guest": {"neighbours": "10 Si at a mean 2.67 Å and 4 Ti at a mean 3.19 Å", "Voronoi_volume_A3": 14.0}, "guest_off_that_site_A": 0.99, "guest_to_neighbours_A": {"Si": [2.15, 2.15], "Ti": [2.62, 2.62]}, "guest_Voronoi_volume_A3": 15.4, "largest_move_of_the_host_A": 0.37, "guest_Bader_charge_e": -1.48}}], "at_the_interface": [{"form": "in place of Ti, 1.3 Å from the plane", "such_places_per_nm2": 1.7, "r²SCAN": {"site_without_the_guest": {"neighbours": "1 C at a mean 2.49 Å, 9 Si at a mean 2.70 Å and 3 Ti at a mean 3.08 Å", "Voronoi_volume_A3": 14.5}, "guest_off_that_site_A": 1.22, "guest_to_neighbours_A": {"Si": [2.43, 2.49, 2.84, 2.95, 2.97, 3.04], "Ti": [2.48, 2.5, 2.55], "C": [3.22, 3.67, 3.68]}, "guest_Voronoi_volume_A3": 15.4, "largest_move_of_the_host_A": 0.92, "guest_Bader_charge_e": -1.17, "segregation_energy_eV": -2.78}}, {"form": "in place of Ti, 0.8 Å from the plane", "such_places_per_nm2": 1.7, "r²SCAN": {"site_without_the_guest": {"neighbours": "9 Si at a mean 2.66 Å, 3 Ti at a mean 3.15 Å and 3 C at a mean 3.53 Å", "Voronoi_volume_A3": 14.4}, "guest_off_that_site_A": 1.49, "guest_to_neighbours_A": {"Si": [2.16, 2.19, 2.55], "Ti": [2.94]}, "guest_Voronoi_volume_A3": 16.9, "largest_move_of_the_host_A": 1.19, "guest_Bader_charge_e": -1.43, "segregation_energy_eV": -2.26}}, {"form": "in place of Ti, 0.9 Å from the plane", "such_places_per_nm2": 1.7, "r²SCAN": {"site_without_the_guest": {"neighbours": "10 Si at a mean 2.69 Å, 1 C at a mean 2.65 Å and 3 Ti at a mean 3.31 Å", "Voronoi_volume_A3": 14.4}, "guest_off_that_site_A": 1.46, "guest_to_neighbours_A": {"Si": [2.22, 2.37], "Ti": [2.43, 2.57]}, "guest_Voronoi_volume_A3": 16.5, "largest_move_of_the_host_A": 1.44, "guest_Bader_charge_e": -1.38, "segregation_energy_eV": -2.11}}, {"form": "in place of Ti, 3.3 Å from the plane", "such_places_per_nm2": 1.7, "r²SCAN": {"site_without_the_guest": {"neighbours": "9 Si at a mean 2.66 Å and 4 Ti at a mean 3.15 Å", "Voronoi_volume_A3": 14.3}, "guest_off_that_site_A": 1.04, "guest_to_neighbours_A": {"Si": [2.24, 2.29, 2.42], "Ti": [2.54, 2.63]}, "guest_Voronoi_volume_A3": 14.9, "largest_move_of_the_host_A": 0.57, "guest_Bader_charge_e": -1.44, "segregation_energy_eV": -1.29}}, {"form": "in place of Ti, 3.4 Å from the plane (the tightest site)", "such_places_per_nm2": 1.7, "r²SCAN": {"site_without_the_guest": {"neighbours": "10 Si at a mean 2.66 Å and 4 Ti at a mean 3.19 Å", "Voronoi_volume_A3": 13.9}, "guest_off_that_site_A": 1.04, "guest_to_neighbours_A": {"Si": [2.32, 2.38, 2.6, 2.61, 2.68], "Ti": [2.41, 2.56]}, "guest_Voronoi_volume_A3": 14.2, "largest_move_of_the_host_A": 0.55, "guest_Bader_charge_e": -1.23, "segregation_energy_eV": -0.71}}], "lowest_form": {"segregation_energy_eV": {"r²SCAN": -2.78, "PBEsol": -2.61, "RPBE": -2.57}, "agreement": "The methods agree on the sign. In r²SCAN, PBEsol and RPBE the interface binds the guest. They span 0.21 eV, or 8% of the largest."}, "cohesion": {"method": "The cell is parted between its two materials by 13 Å of vacuum, with a dipole correction, and relaxed. The change in the work of separation is the guest's energy on the faces less that in its lowest form at the interface (Rice and Wang's measure), so a positive one strengthens it and a negative one embrittles it. This is ideal brittle parting, with no plasticity, and it matters only as far as the guest gathers there. r²SCAN relaxed 3 of the potential's forms on the faces. The two materials stay joined at the cell's second interface.", "lab_check": "This sort missed its lab check, of the sign of a guest's effect on adhesion. With the guest in the lowest form that counted on either face, r²SCAN (in some cases r²SCAN+rVV10) had the right sign in 12 of 13 cases where it lowers a measured adhesion, and in 6 of 11 where it raises one (3 of 11 before we found values on oxides' faces unsound, and stopped counting them). With the guest kept on the wire's face those were 9 of 13 and 9 of 11. Most of the measurements are loose, and a bare face can be far more reactive than a real one.", "doubts": ["Some of these results are doubtful; see the notes after them."], "with_the_guest_on_the_face_of_the_wire": {"form": "1.1 Å beyond the outermost plane of the face of TiSi2, with one Ti site left empty 3.2 Å away", "r²SCAN": {"site_without_the_guest": {"neighbours": "7 Si at a mean 2.62 Å and 3 Ti at a mean 3.10 Å"}, "guest_off_that_site_A": 3.19, "guest_to_neighbours_A": {"Si": [2.11], "Ti": [2.5, 2.54]}, "largest_move_of_the_host_A": 1.41, "guest_Bader_charge_e": -1.28, "change_in_work_function_eV": 0.52, "segregation_energy_eV": -4.6}, "change_in_work_of_separation_eV_per_guest": {"r²SCAN": -1.82, "PBEsol": -1.51, "RPBE": -1.71}, "at_this_coverage": {"r²SCAN": {"J_m2": -0.49, "percent_of_the_clean_work": -17.5}}, "agreement": "The methods agree on the sign. In r²SCAN, PBEsol and RPBE it lowers the work of this parting, which may not be the easiest. They span 0.31 eV, or 17% of the largest.", "on_another_form": "In PBEsol the change is that of another of r²SCAN's forms there, which lies lower in that method."}, "with_the_guest_on_the_face_of_the_other_material": "No form there counted, so there's no value, though that parting may be the easier one.", "notes_on_the_results": {"doubts": ["A form that counts on the faces moves three or more of the host's atoms by over 0.6 Å in this narrow cell, so its energy may depend on the coverage. ", "In r²SCAN, PBEsol and RPBE, on the faces, the cell without the guest is magnetic, and the guest can change its moments."]}}, "structure": {"about": "The lowest form at the interface, relaxed in r²SCAN, in Å, from the guest outwards. The interface is normal to z.", "cell": [[7.115, 4.132, 0.0], [-7.158, 4.132, 0.0], [-0.29, -1.287, 25.18]], "atoms": "S 0.00 0.00 0.00; Si -2.14 -1.15 0.09; Ti -1.98 1.49 0.16; Si 0.37 -1.25 -2.12; Ti 0.27 1.45 -2.02; Ti 0.30 -2.54 0.02; Si 0.87 -1.30 2.37; Si 0.29 2.93 0.05; Si -0.15 1.82 2.34; Si -2.23 0.11 -2.05; Si 2.81 -1.43 0.23; C 1.15 0.55 2.95; Si 2.56 0.07 -2.06; Si -2.23 -0.68 2.43; Si 3.19 1.09 0.04; C -1.90 1.17 2.90; C -0.87 -1.79 3.10; Ti -2.10 -2.62 -1.98; Si 2.86 1.17 2.41; Si -2.04 2.88 -2.04; Ti -0.87 -0.50 -4.16; Si -1.21 -3.54 2.45; C 2.20 -2.38 3.17; Si 1.56 0.92 -4.19; Si -4.60 0.12 0.14; C 0.14 3.56 3.06; Si -0.91 2.21 -4.18; Si 3.82 -1.75 2.45; Si 1.51 -1.93 -4.22; Si 1.13 0.57 4.88; Si -4.45 -1.22 -2.08; C -3.94 -1.20 3.05; Ti -4.50 1.51 -2.01; C 4.20 -0.01 3.08; Si -0.83 -3.24 -4.16; Si -0.89 -1.78 4.96; Si -3.24 0.88 -4.18; Si -1.93 1.17 4.88; Si 5.38 0.01 0.14; C -0.57 0.00 5.53; Si -3.28 -1.91 -4.18; Ti 3.90 -0.51 -4.15; Si -5.26 0.04 2.46; Si 2.16 -2.37 5.00; Si 0.10 3.54 4.94; C 2.48 -0.59 5.56; C 1.45 2.34 5.54; C 0.46 -2.96 5.59; Si -0.78 0.87 -6.29; Si -3.95 -1.20 4.94; C -1.61 2.93 5.54; Si 4.18 -0.01 4.95; Ti 1.59 -0.52 -6.32; C -2.60 -2.38 5.57; Si -0.81 -1.90 -6.30; C -3.62 0.57 5.55; Si 1.54 2.22 -6.31; Ti -5.61 -0.51 -4.21; Ti -3.18 -0.51 -6.32; Si -6.88 0.10 -2.08; Ti -0.82 3.62 -6.29; Si -3.23 2.23 -6.30; Si -0.59 0.00 7.43; Si 3.99 0.88 -6.29; Si 2.46 -0.58 7.44; Si 1.43 2.34 7.43; Si 0.43 -2.96 7.46; C 0.77 -1.18 8.05; Si -2.62 -2.37 7.46; C -0.26 1.75 8.08; Si -3.65 0.57 7.43; C -2.30 -0.58 8.05; Si 0.39 0.20 -8.41; Si -5.52 0.88 -6.32; C 2.79 1.18 8.06; Si -1.94 -1.21 -8.41; Ti -1.98 1.59 -8.41; Ti 0.43 -2.60 -8.42; C -1.27 -3.58 8.08; Si 0.45 2.94 -8.41; Ti 2.79 1.56 -8.41; Si 2.84 -1.19 -8.46; C 3.83 -1.78 8.04; Si 5.54 -1.20 7.43; Si -4.38 0.18 -8.48; C -5.37 -0.02 8.04; Si 5.12 0.18 -8.42; Si 0.72 -1.19 9.94; Si -0.30 1.75 9.98; Si -2.31 -0.60 9.94; Si 2.77 1.18 9.94; Si 0.54 -1.14 -10.43; Si -1.96 0.14 -10.44; C -0.96 -1.77 10.47; Si -1.29 -3.53 9.98; C 1.11 0.58 10.61; Ti 0.39 1.58 -10.59; Si 3.80 -1.77 9.90; C -1.99 1.20 10.62; Si 2.81 0.17 -10.53; C 2.11 -2.40 10.54; Si -1.88 3.03 -10.56; Si -5.38 0.00 9.92; Si 2.88 2.96 -10.55; C -4.04 -1.15 10.54; C 4.10 0.01 10.62; Si 0.44 4.20 -10.59; Ti -4.30 1.56 -10.71; Ti 5.31 1.54 -10.58; Ti -0.68 -0.49 -12.53; Si 1.39 -0.23 12.51; Si -1.54 0.70 12.51; Ti 1.45 2.27 12.35; Si 1.46 -2.63 12.40; C -7.08 -0.64 10.62; Si -3.39 -0.90 12.44; Si 3.84 0.81 12.50; Ti 3.75 -1.71 12.44; Si -0.33 -4.24 12.52"}, "run_times": ["relaxations with the learned potential PET-MAD, which propose the guest's sites, 3 runs (96 to 119 atoms): 126 to 237 s each on 16 vCPUs (AMD EPYC).", "r²SCAN relaxation, 25 runs (96 to 119 atoms): 55 to 1,384 s each on 8 vCPUs (AMD EPYC, Intel Xeon).", "r²SCAN single point, with a search for lower electronic states, in the DFT code, 8 runs (96 to 119 atoms): 306 to 702 s each on 8 vCPUs (AMD EPYC, Intel Xeon).", "PBEsol stresses of the perfect crystal, for its lattice, in the DFT code (6 atoms): 76 s on 16 vCPUs (AMD EPYC).", "PBEsol single point, with a search for lower electronic states, in the DFT code, 4 runs (96 to 119 atoms): 178 to 240 s each on 8 vCPUs (AMD EPYC, Intel Xeon).", "RPBE stresses of the perfect crystal, for its lattice, in the DFT code (6 atoms): 59 s on 16 vCPUs (AMD EPYC).", "RPBE single point, with a search for lower electronic states, in the DFT code, 4 runs (96 to 119 atoms): 112 to 246 s each on 8 vCPUs (AMD EPYC, Intel Xeon).", "r²SCAN single point, with a search for lower electronic states, in the DFT code, 6 runs (119 atoms): 36 to 60 s each on one H200.", "PBEsol single point, with a search for lower electronic states, in the DFT code, 3 runs (119 atoms): 30 to 37 s each on one H200.", "RPBE single point, with a search for lower electronic states, in the DFT code, 3 runs (119 atoms): 32 to 33 s each on one H200."]}